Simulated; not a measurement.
{"formula": "BiVO4", "space_group": "I4_1/a", "property": "point defect", "of": {"defect": "Si on V's site"}, "method": {"name": "HSE06 supercell at one k-point, with the atoms held where r²SCAN left them after a search in PBEsol, and corrected for its size", "program": "VASP 6.6.1, with our DFT code for the band gap and the permittivities, and pydefect 0.10.1 for the correction", "known_error": "Only two deep acceptors' levels were checked, which were 0.06 and 0.13 eV deeper than measured."}, "notes": ["Charges from +3 to −1 were calculated, in a supercell of 60 atoms whose images lie 10.0 Å apart. There, at one mean-value k-point, away from Γ, VASP relaxed 13 defect structures with PBEsol, and then, with r²SCAN, the best at each charge that the defect held. A relaxation stops, often at its first step in the second functional, once it is predicted to gain under 4 meV more in the first or 8 meV in the second, and that gain is counted. One that runs out of steps may have up to 50 meV left. The size correction (after Kumagai and Oba) uses a static permittivity of 67 to 90 by axis.", "This Si has no valence electron left to give once the defect's charge is −1, so at +1 the further holes are on the host's atoms, some of which may have formed a new bond. Only the nearest neighbours are listed, so longer bonds may be left out.", "In such a compound of Bi and V, HSE06's gap may be too wide as well as too narrow, and the levels' depths err with it.", "The remaining notes are on the crystal's structure and ground state.", "With spin–orbit coupling a gap in r²SCAN is usually too narrow, so it needn't be nearer the real one than the gap without."], "caution": "Some of these results are doubtful; see the notes after them.", "structure": {"origin_choice": 2, "cell": {"a": 5.121, "c": 11.621}, "sites": [["Bi", "4a", 0, 0.25, 0.125], ["V", "4b", 0, 0.25, 0.625], ["O", "16f", 0.1391, 0.0011, 0.7037]], "relaxed_in": "r²SCAN", "starting_structure": "a calculated one from the Materials Project"}, "values": {"host_band_gap_eV": 3.29, "stable_charges": [1, -1], "transition_levels": [{"charges": "+1/-1", "above_valence_band_eV": 0.62, "below_conduction_band_eV": 2.67}]}, "ground_state": {"method": "r²SCAN", "program": "our DFT code", "energy_above_hull_meV_per_atom": 0, "magnetic_order": "none"}, "notes_on_the_results": {"notes": ["VASP then ran HSE06 on three of the defect's structures and on the perfect cell, with the atoms held. Those are the states that were stable in r²SCAN or might become so, and the hybrid hasn't tested any other charge. The valence-band top is the perfect cell's highest level, moved by r²SCAN's step from its k-point to the true top, and the gap of 3.3 eV is HSE06's by our DFT code. These values leave out spin–orbit coupling, which narrows the ground state's gap by 0.14 eV.", "As the Fermi level rises through the gap, the defect's charge goes from +1 to −1. (+1/−1) lies 0.62 eV above the valence-band top and 2.67 eV below the conduction-band bottom. It takes more than one electron at once (negative U), and there the charge 0 lies 0.45 eV higher.", "Counting from the valence-band top, the study from r²SCAN's energies, in the same gap, has (+1/−1) at 0.38 eV.", "At a charge of −1, it has 4 O at 1.67 Å, where V had 4 O at 1.72 Å. At a charge of +1, it has 5 O at 1.63 to 1.78 Å, where V had 4 O at 1.72 Å, and lies 0.7 Å off the site, and one O atom has moved 1.0 Å towards the defect's site.", "At a charge of 0, HSE06 leaves a force of 0.8 eV/Å, net of any in the perfect cell, on an atom of a localised state that misses being stable by 0.45 eV, so that state might gain up to some tenths of an eV by relaxing.", "The remaining notes are on the crystal's structure and ground state.", "The crystal's relaxation began in space group C2/c with 12 atoms in the primitive cell, and ended within 0.03 Å of the higher symmetry of space group I4_1/a.", "Without spin–orbit coupling, a wide gap in r²SCAN of an oxide of Bi is typically within about 10% of the measured edge of absorption."]}, "run_times": {"this_property": ["Our DFT code, r²SCAN single point, 2 runs (12 atoms): 6 s (75 k-points) and 16 s (256 k-points) on 4 vCPUs (AMD EPYC).", "Our DFT code, r²SCAN single point with band energies (12 atoms, 75 k-points, bands at 125 k-points): 9 s on 16 vCPUs (AMD EPYC).", "Our DFT code, r²SCAN single point with band energies (12 atoms, 128 k-points, bands at 4 k-points): 12 s on 4 vCPUs (AMD EPYC).", "Our DFT code, HSE06 single point with band energies (12 atoms, 75 k-points, bands at 7 k-points): 92 s on 16 vCPUs (AMD EPYC).", "Our DFT code, r²SCAN DFPT Γ-point phonons, permittivity and Born charges with their ground state (12 atoms, 96 k-points, further k-points of its own for the field's response): 28 s on 16 vCPUs (AMD EPYC).", "Our DFT code, r²SCAN DFPT Γ-point phonons with their ground state (12 atoms, 384 k-points): 54 s on 16 vCPUs (AMD EPYC).", "pydefect, finite-size charge corrections, 19 runs: 2 to 3 s each on 4 vCPUs, summing to 48 s.", "Its runs, timed or not, include those on the perfect crystal, and the semilocal search for the defect's structures."]}}